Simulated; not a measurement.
{"formula": "Ca2Au3Al4Sn", "space_group": "P-4m2", "property": "electric field gradients and quadrupole couplings", "method": {"name": "r²SCAN", "program": "dft", "known_error": "These runs use's own PAW data, which differ from the ground state's."}, "notes": ["The gradients are for atoms at rest. Vzz is the tensor's principal value of largest size. A coupling is the size of eQVzz/h, for the isotope's tabulated quadrupole moment Q (Stone, IAEA, INDC(NDS)-0833, 2021). A site's number counts its element's sites in the structure's order.", "Spin–orbit coupling is left out, which can move the gradients at and beside Au and Sn. In our tests it moved some heavy elements' by next to nothing, and Bi's in Bi₂Se₃ by over half."], "caution": "Some of these results are doubtful; see the notes after them.", "values": {"sites": {"Ca": {"Vzz_1e21_V_per_m2": 1.65, "asymmetry": 0.27, "isotope": "43Ca", "quadrupole_coupling_size_MHz": 1.63, "highest_NQR_line_MHz": 0.347}, "Au1": {"Vzz_1e21_V_per_m2": -13.3, "asymmetry": 0.0, "Vzz_axis": "along c", "isotope": "197Au", "quadrupole_coupling_size_MHz": 176, "highest_NQR_line_MHz": 88.2}, "Au2": {"Vzz_1e21_V_per_m2": 2.79, "asymmetry": 0.86, "Vzz_axis": "at right angles to c", "isotope": "197Au", "quadrupole_coupling_size_MHz": 36.9, "highest_NQR_line_MHz": 20.6}, "Al1": {"Vzz_1e21_V_per_m2": -0.21, "asymmetry": 0.0, "isotope": "27Al", "quadrupole_coupling_size_MHz": 0.746, "highest_NQR_line_MHz": 0.224}, "Al2": {"Vzz_1e21_V_per_m2": -0.06, "asymmetry": 0.0, "isotope": "27Al", "quadrupole_coupling_size_MHz": 0.22, "highest_NQR_line_MHz": 0.066}, "Al3": {"Vzz_1e21_V_per_m2": -1.32, "asymmetry": 0.11, "isotope": "27Al", "quadrupole_coupling_size_MHz": 4.68, "highest_NQR_line_MHz": 1.4}, "Sn": {"Vzz_1e21_V_per_m2": -15.8, "asymmetry": 0.0}}}, "structure": {"cell": {"a": 4.359, "c": 10.977}, "sites": [["Ca", "2g", 0, 0.5, 0.2582], ["Au", "1a", 0, 0, 0], ["Au", "2g", 0, 0.5, 0.6269], ["Al", "1c", 0.5, 0.5, 0.5], ["Al", "1d", 0, 0, 0.5], ["Al", "2g", 0, 0.5, 0.8516], ["Sn", "1b", 0.5, 0.5, 0]], "relaxed_in": "r²SCAN", "starting_structure": "a calculated one from the Alexandria database"}, "ground_state": {"method": "r²SCAN", "program": "dft", "energy_above_hull_meV_per_atom": 58, "magnetic_order": "none"}, "notes_on_the_results": {"notes": ["At Au2, a coarser mesh of k-points changes the gradient by 13%.", "By Löwdin's projections in the DFT code, Au1's d orbitals hold 9.62 electrons, and dxy + dx²−y² − (dxz + dyz)/2 − dz² is +0.02, with z along the axis of Vzz; Au2's d orbitals hold 9.56 electrons, and dxy + dx²−y² − (dxz + dyz)/2 − dz² is −0.01, with z along the axis of Vzz. These counts move charge from anions to cations, so they compare only between sites with like neighbours, and to about 0.03 electron. A positive imbalance makes Vzz more positive, but uneven p orbitals, which aren't counted, often outweigh it.", "The gradient at Au1 and Au2 is less sure than the known error says. Those of linear gold(I) were 11 to 38% too small, and those of square-planar gold(III) up to 1.9 mm/s off, most of all where the measured one is near zero.", "At Ca, Al1, Al2, Al3 and Sn, a coarser mesh of k-points may change the gradient by up to a quarter, or by 0.04 × 10²¹ V/m² where it is small.", "Where the asymmetry is near 1, Vzz's sign and axis say little."]}, "run_times": {"this_property": ["r²SCAN single point with electric field gradients (10 atoms, 1,960 k-points): 2.9 min on 4 vCPUs (Intel Xeon).", "r²SCAN single point with electric field gradients on a coarser k-mesh as a check (10 atoms, 968 k-points): 78 s on 4 vCPUs (Intel Xeon).", "r²SCAN single point (10 atoms, 432 k-points): 29 s on 4 vCPUs (AMD EPYC).", "Together these used 19 vCPU-minutes."]}}